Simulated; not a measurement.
{"formula": "SrSiO3", "space_group": "Pm-3m", "property": "point defect", "of": {"defect": "interstitial Si"}, "method": {"name": "HSE06 supercell at one k-point, with the atoms held where r²SCAN left them after a search in PBEsol, and corrected for its size", "program": "VASP 6.6.1, with our DFT code for the band gap and the permittivities, and pydefect 0.10.1 for the correction"}, "notes": ["Only its likeliest places were calculated, so a lower one may have been missed. Only the nearest neighbours are listed, so longer bonds may be left out.", "The remaining notes are on the crystal's structure and ground state.", "The gap in r²SCAN is typically 20 to 30% too narrow, by our tests."], "caution": "Some of these results are doubtful; see the notes after them.", "structure": {"cell": {"a": 3.658}, "sites": [["Sr", "1a", 0, 0, 0], ["Si", "1b", 0.5, 0.5, 0.5], ["O", "3c", 0, 0.5, 0.5]], "relaxed_in": "r²SCAN", "starting_structure": "a calculated one from the Materials Project"}, "values": {"host_band_gap_eV": 4.71, "stable_charges": [4, 2, 1, 0], "further_charges_may_be_stable": true, "transition_levels": [{"charges": "+4/+2", "above_valence_band_eV": 1.75, "below_conduction_band_eV": 2.96}, {"charges": "+2/+1", "above_valence_band_eV": 4.67, "below_conduction_band_eV": 0.04, "kind": "shallow donor"}, {"charges": "+1/0", "above_valence_band_eV": 4.7, "below_conduction_band_eV": 0.01, "kind": "shallow donor"}]}, "ground_state": {"method": "r²SCAN", "program": "our DFT code", "energy_above_hull_meV_per_atom": 278, "magnetic_order": "none"}, "notes_on_the_results": {"notes": ["Charges from +4 to 0 were calculated, in a supercell of 80 atoms whose images lie 10.3 Å apart. There, at one mean-value k-point, away from Γ, VASP relaxed 19 defect structures with PBEsol, and then, with r²SCAN, the best at each charge that the defect held. A relaxation stops, often at its first step in the second functional, once it is predicted to gain under 4 meV more in the first or 8 meV in the second, and that gain is counted. One that runs out of steps may have up to 50 meV left. The size correction (after Kumagai and Oba) uses a static permittivity of 21.", "VASP then ran HSE06 on four of the defect's structures and on the perfect cell, with the atoms held. Those are the states that were stable in r²SCAN or might become so, and the hybrid hasn't tested any other charge. The valence-band top is the perfect cell's highest level, moved by r²SCAN's step from its k-point to the true top, and the gap of 4.7 eV is HSE06's by our DFT code.", "As the Fermi level rises through the gap, the defect's charge goes from +4 to +2, then +1, then 0. (+4/+2) lies 1.75 eV above the valence-band top and 2.96 eV below the conduction-band bottom. It takes more than one electron at once (negative U), and there the charge +3 lies 1.41 eV higher. (+2/+1) is shallow: no deeper state of its electron was found, and a hydrogen-like model with a calculated band mass of 0.34 free-electron masses binds it by roughly 0.043 eV. (+1/0) is shallow: no deeper state of its electron was found, and a hydrogen-like model with a calculated band mass of 0.34 free-electron masses binds it by roughly 0.011 eV. No negative state was found to be stable in the gap.", "Counting from the valence-band top, the study from r²SCAN's energies, in the same gap, has (+4/+2) at 1.70 eV; (+2/+1) shallow, about 0.043 eV from the conduction-band bottom by a hydrogen-like model; (+1/0) shallow, about 0.011 eV from the conduction-band bottom by a hydrogen-like model.", "At a charge of +2, it has 3 O at 1.59 Å, and one Si atom has moved 1.0 Å away from it. At a charge of +4, it has 5 O at 1.62 to 1.80 Å, and 4 O atoms have moved 0.6 to 0.8 Å off their sites.", "No run was made at a negative charge, since the search stops where PBEsol shows no level of the defect's own for more electrons, so such a state isn't ruled out. No search was made for a distortion that traps its electron on the host's atoms, and one so light is taken to stay free.", "A shallow level's depth isn't the hybrid's own, since the model takes its mass and permittivity from the study in r²SCAN. HSE06 often makes so wide a gap too narrow, by a few tenths of an eV or, in the widest, by over 2 eV, so levels may lie further from one edge or both than is given, and one just inside the true gap may be missed.", "The remaining notes are on the crystal's structure and ground state.", "The crystal lies 278 meV per atom above another structure of this formula, a measured one (COD 2006166) in space group C2/c."], "on_the_method": {"known_error": "This sort of defect wasn't checked systematically, but donors' levels deeper than 0.1 eV were 0.3 eV from measured ones on average, and anion vacancies' 0.5 eV."}}, "run_times": {"this_property": ["Our DFT code, r²SCAN single point (5 atoms, 256 k-points): 5 s on 4 vCPUs (Intel Xeon Platinum 8259CL).", "Our DFT code, HSE06 single point with band energies (5 atoms, 5×5×5 k-mesh, bands at 1 k-point): 6 s on 16 vCPUs (AMD EPYC).", "Our DFT code, r²SCAN single point with band energies (5 atoms, 500 k-points, bands at 4 k-points): 5 s on 4 vCPUs (AMD EPYC).", "Our DFT code, r²SCAN DFPT Γ-point phonons, permittivity and Born charges with their ground state (5 atoms, 256 k-points, further k-points of its own for the field's response): 11 s on 4 vCPUs (AMD EPYC).", "pydefect, finite-size charge corrections, 22 runs: 2 s each on 4 vCPUs (Intel Xeon), summing to 44 s.", "Its runs, timed or not, include those on the perfect crystal, and the semilocal search for the defect's structures."]}}